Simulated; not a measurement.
{"subject": "InAs with Ti on 3.12% of the In sites (5.6×10²⁰ cm⁻³)", "series": ["Dopants on 3.12% of the In sites of InAs (5.6×10²⁰ cm⁻³)", "Ti on In in InAs"], "host": {"name": "InAs", "space_group": "F-43m", "conventional_vectors_ang": {"a": [6.082, 0.0, 0.0], "b": [0.0, 6.082, 0.0], "c": [0.0, 0.0, 6.082]}, "about": "Its lattice was relaxed beforehand in our DFT code, with r²SCAN+rVV10.", "conduction_edge_at": "Γ", "valence_edge_at": "Γ"}, "cell": {"about": "One neutral dopant in a periodic cell with the undoped lattice, so the dopants form an ordered array, all of them substitutional, with no pairs, clusters or compensating defects. It doesn't show whether so much can be dissolved, or how much of it would be active in a real sample. In particular, one neutral dopant can't form a negative DX centre by taking another's electron.", "formula": "In31As32Ti", "nearest_dopants_apart_ang": 12.2, "vectors_ang": [[12.165, 0.0, 0.0], [0.0, 12.165, 0.0], [0.0, 0.0, 12.165]]}, "structure": {"method": "r²SCAN in VASP 6.6.1 (our patched build), on a k-mesh of 3×3×3, through Γ, with our own optimiser. PBEsol first relaxed 6 starts with no symmetry in a cell of 64 atoms: the dopant on its site, with its neighbours moved out or in, with a bond broken in either of two ways, and shaken. r²SCAN then relaxed the lowest few there, each with the symmetry that it nearly had, and the best once more with no symmetry and a bond stretched. A form with less symmetry is taken only if it's lower by about 0.03 eV. In r²SCAN, a dopant whose valence differs from the replaced atom's began with a moment, and unless one is given lost it, or was lower without it. A hybrid's own relaxation, which wasn't run, might trap a carrier that this leaves free.", "site": "In site, beside 4 As", "point_group": "-42m", "keeps_the_site's_symmetry": false, "dopant's_move_ang": 0.0, "bonds_ang": ["As 2.532", "As 2.532", "As 2.532", "As 2.532"], "moment_bohr_magnetons": 0.93, "the_replaced_atom's_bonds_ang": ["As 2.634", "As 2.634", "As 2.634", "As 2.634"], "atoms_near_the_dopant_ang": ["Ti 0.000 0.000 0.000", "As 1.456 1.456 1.474", "As 1.456 -1.456 -1.474", "As -1.456 1.456 -1.474", "As -1.456 -1.456 1.474"], "other_forms": [{"energy_over_it_eV": 0.09, "site": "In site, beside 4 As", "point_group": "-43m", "keeps_the_site's_symmetry": true, "dopant's_move_ang": 0.0, "bonds_ang": ["As 2.528", "As 2.528", "As 2.528", "As 2.528"], "moment_bohr_magnetons": 0.93}], "notes": ["Another site or form lies close, and the other methods might prefer it."]}, "lattice_strain": {"method": "r²SCAN in VASP 6.6.1 (our patched build): the doped cell's stress, less the undoped cell's and corrected for the plane waves' cutoff and the forces left on its atoms, over the host's stiffness. This is the strain that would free the cell, to first order, averaged over the dopant's orientations. It includes the free carriers' own effect. The bands below are at the undoped lattice, and the gap's further change is the undoped host's under this strain, in r²SCAN.", "known_error": "Against measured lattices, for 17 dopants in Si, Ge, diamond, GaAs, GaSb and two oxides, the median error in the strain over the dopants' density was 0.25 Å³, or 9%, with every sign right, which passed our check. In those oxides, Nb's in SrTiO₃ was 1% too large, and Sn's in In₂O₃ 37% too small. It has no layered host.", "mean_linear_strain_percent": -0.104, "linear_strain_over_the_dopants'_density_ang3": -1.87, "gap's_further_change_eV": 0.017}, "bands": {"method": "Each method is a self-consistent run in VASP 6.6.1 (our patched build) on the structure above, with a Gaussian smearing of 0.08 eV and no spin–orbit coupling. Our own script unfolds its orbitals by projecting them on the host's Bloch states. A doped cell's band edge is where most of the weight of the host's edge state has gone, so the dopant's own states may lie in the gap beyond it. Where the dopant splits degenerate states, an edge or valley is the mean of those that fold onto one k-point of the cell. Changes are from the same cell with no dopant, and an edge's own shift is against the mean potential at the cores of the host's atoms beyond the dopant's neighbours. A share on an atom is that of the weight within all the atoms' spheres. Carriers count as free where over half of their orbital (or 35%, if that gives a whole number of them) lies on the host's few states nearest the edge, or nearly all on its nearest dozen, and the edge itself holds some. Two filled orbitals that share one such state evenly count as one. The plane waves reach 330 eV, with the PAW files As_GW, In_d_GW and Ti_sv. Levels are from the doped cell's valence edge, and their ranges are over the k-points that were run. The dopant's own are the states with over a quarter of their weight on it, within the energies that were looked at.", "known_error": "Which of a dopant's carriers are bound, and its own levels, weren't checked against measurements, and one dopant in a cell can't be a mixture of charge states. Mo on 6.25% of In₂O₃'s In sites has no free electrons here in HSE06, though measured Mo-doped films have 2 to 5×10²⁰ cm⁻³. In our tests on F in ZnO and Al in Si, a cutoff of 620 eV with finer grids moved the meta-GGAs' change of gap, Fermi level and mass by at most 1%. For Al in 54 atoms of Si, a finer k-mesh moved HSE06's by 3%, 1% and under 1%. The array's shape matters. For 147 dopants in two shapes of cell, scaled to one concentration, r²SCAN's change of gap differed by a median of 0.012 eV (28% of it), and for one in ten by over 0.04 eV, or more than its own size. ", "r²SCAN, a meta-GGA": {"k_mesh": "3×3×3, through Γ", "spin": "It was started with a moment, and the array's moments are all parallel. An edge's level is the two spins' mean.", "outcome": "Its own states hold the Fermi level above the conduction edge, but each dopant gives no more than about 0.01 free electrons to that light band, which we count as none.", "moment_bohr_magnetons": {"cell": 0.93, "in_the_dopant's_sphere": 0.79, "in_its_neighbours'": -0.07}, "gap_change_eV": 0.196, "conduction_edge": {"shift_eV": 0.097, "weight_kept_percent": 96, "on_the_dopant_percent": 0.5, "minority_spin_over_majority_eV": 0.008}, "valence_edge": {"shift_eV": -0.099, "weight_kept_percent": 89, "on_the_dopant_percent": 4.0, "minority_spin_over_majority_eV": 0.014}, "gap_between_the_cell's_filled_and_empty_bands_at_the_k_points_run_eV": -0.257, "dopant's_own_levels": [{"shell": "d", "lies": "in the conduction band", "spin": "majority", "mean_eV": 0.53, "range_eV": [0.51, 0.59], "filled_percent": 93, "on_the_dopant_percent": 78}, {"shell": "d", "lies": "in the conduction band", "spin": "majority", "mean_eV": 1.45, "range_eV": [1.01, 2.38], "filled_percent": 0, "on_the_dopant_percent": 56}, {"shell": "d", "lies": "in the conduction band", "spin": "minority", "mean_eV": 1.84, "range_eV": [1.46, 2.44], "filled_percent": 0, "on_the_dopant_percent": 46}], "energies_looked_at_eV": [-1.0, 3.0], "notes": ["The cell's own gap is negative, as its filled and empty bands overlap."]}, "TASK, a meta-GGA made for band gaps": {"k_mesh": "3×3×3, through Γ", "spin": "It was started with a moment, and the array's moments are all parallel. An edge's level is the two spins' mean.", "outcome": "It gives no free carriers.", "moment_bohr_magnetons": {"cell": 1.0, "in_the_dopant's_sphere": 1.0, "in_its_neighbours'": -0.15}, "gap_change_eV": 0.196, "conduction_edge": {"shift_eV": 0.102, "weight_kept_percent": 95, "on_the_dopant_percent": 0.5, "minority_spin_over_majority_eV": 0.02}, "valence_edge": {"shift_eV": -0.094, "weight_kept_percent": 90, "on_the_dopant_percent": 3.4, "minority_spin_over_majority_eV": 0.026}, "gap_between_the_cell's_filled_and_empty_bands_at_the_k_points_run_eV": 0.21, "impurity_bands_in_the_gap": [{"spin": "majority", "mean_eV": 0.58, "range_eV": [0.56, 0.63], "filled_percent": 100, "on_the_dopant_percent": 79, "on_its_neighbours_percent": 4, "can_hold_electrons": 1}], "dopant's_own_levels": [{"shell": "d", "lies": "in the gap", "spin": "majority", "mean_eV": 0.58, "range_eV": [0.56, 0.63], "filled_percent": 100, "on_the_dopant_percent": 79}, {"shell": "d", "lies": "in the conduction band", "spin": "majority", "mean_eV": 1.76, "range_eV": [1.24, 2.52], "filled_percent": 0, "on_the_dopant_percent": 61}, {"shell": "d", "lies": "in the conduction band", "spin": "minority", "mean_eV": 2.09, "range_eV": [2.0, 2.13], "filled_percent": 0, "on_the_dopant_percent": 60}, {"shell": "d", "lies": "in the conduction band", "spin": "minority", "mean_eV": 2.71, "range_eV": [2.5, 3.07], "filled_percent": 0, "on_the_dopant_percent": 42}], "energies_looked_at_eV": [-1.1, 3.5], "notes": ["The cell's own gap is narrower than that between these edges, since other states lie between them."]}, "LAK, a meta-GGA made for gaps and bonding": {"k_mesh": "3×3×3, through Γ", "spin": "It was started with a moment, and the array's moments are all parallel. An edge's level is the two spins' mean.", "outcome": "It gives no free carriers.", "moment_bohr_magnetons": {"cell": 1.0, "in_the_dopant's_sphere": 0.85, "in_its_neighbours'": -0.08}, "gap_change_eV": 0.174, "conduction_edge": {"shift_eV": 0.085, "weight_kept_percent": 96, "on_the_dopant_percent": 0.5, "minority_spin_over_majority_eV": 0.009}, "valence_edge": {"shift_eV": -0.089, "weight_kept_percent": 90, "on_the_dopant_percent": 3.6, "minority_spin_over_majority_eV": 0.011}, "gap_between_the_cell's_filled_and_empty_bands_at_the_k_points_run_eV": 0.219, "impurity_bands_in_the_gap": [{"spin": "majority", "mean_eV": 0.49, "range_eV": [0.47, 0.54], "filled_percent": 100, "on_the_dopant_percent": 77, "on_its_neighbours_percent": 4, "can_hold_electrons": 1}], "dopant's_own_levels": [{"shell": "d", "lies": "in the gap", "spin": "majority", "mean_eV": 0.49, "range_eV": [0.47, 0.54], "filled_percent": 100, "on_the_dopant_percent": 77}, {"shell": "d", "lies": "in the conduction band", "spin": "majority", "mean_eV": 1.65, "range_eV": [1.2, 2.39], "filled_percent": 0, "on_the_dopant_percent": 60}, {"shell": "d", "lies": "in the conduction band", "spin": "minority", "mean_eV": 2.11, "range_eV": [1.7, 2.81], "filled_percent": 0, "on_the_dopant_percent": 48}], "energies_looked_at_eV": [-1.0, 3.3], "notes": ["The cell's own gap is narrower than that between these edges, since other states lie between them."]}, "no_result": {"HSE06": "It wasn't run in this cell."}}, "run_times": ["PBEsol relaxation of a doped cell in VASP, 6 runs (64 atoms): 338 to 785 s each on 16 vCPUs (AMD EPYC, Intel Xeon).", "r²SCAN relaxation of a doped cell in VASP, 5 runs (64 atoms): 560 to 4,271 s each on 32 vCPUs (AMD EPYC, Intel Xeon).", "r²SCAN bands of the doped cell in VASP (64 atoms): 1,866 s on 32 vCPUs (AMD EPYC).", "r²SCAN bands of the undoped cell in VASP (64 atoms): 592 s on 32 vCPUs (AMD EPYC).", "TASK bands of the doped cell in VASP (64 atoms): 1,751 s on 32 vCPUs (AMD EPYC).", "TASK bands of the undoped cell in VASP (64 atoms): 578 s on 32 vCPUs (Intel Xeon).", "LAK bands of the doped cell in VASP (64 atoms): 985 s on 32 vCPUs (AMD EPYC).", "LAK bands of the undoped cell in VASP (64 atoms): 527 s on 32 vCPUs (Intel Xeon).", "r²SCAN stress of the doped cell in VASP (64 atoms): 1,572 s on 32 vCPUs (AMD EPYC).", "r²SCAN stress of the undoped cell in VASP (64 atoms): 476 s on 32 vCPUs (AMD EPYC)."]}